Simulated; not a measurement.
{"formula": "FrIrF6", "space_group": "C2/m", "property": "altermagnetism and spin splitting", "method": {"name": "r²SCAN", "program": "dft", "known_error": "Its classing of a given order agreed with a second analysis for all 137 antiferromagnets in our tests, so it is as sure as the calculated order and structure."}, "notes": ["These values belong to the calculated collinear order, which may well not be the real one, and another order would have others.", "The values leave out spin–orbit coupling.", "The remaining notes are on the crystal's structure and ground state.", "Nearly all the compounds of Fr from which the hull is built are copies of like elements' compounds, so a missing competing phase is likelier than usual.", "The magnetic orders were compared without spin–orbit coupling, which is strong on Ir, and can change which is lowest.", "r²SCAN can choose the wrong magnetic order, or give one to a crystal that really has none."], "caution": "The crystal's structure or ground state is in some doubt; see the notes after the results.", "values": {"is_altermagnet": false, "largest_spin_moment_within_a_sphere_μB": 0.91}, "structure": {"cell": {"a": 10.388, "b": 5.666, "c": 6.453, "beta": 124.61}, "sites": [["Fr", "2a", 0, 0, 0], ["Ir", "2d", 0, 0.5, 0.5], ["F", "4i", 0.4113, 0, 0.6903], ["F", "8j", 0.1453, 0.2694, 0.7163]], "relaxed_in": "r²SCAN", "starting_structure": "a guess, made by putting other elements into another crystal's structure, with its cell estimated from like compounds, by learned potentials and a fit to DFT's volumes"}, "ground_state": {"method": "r²SCAN", "program": "dft", "energy_above_hull_meV_per_atom": 0, "magnetic_order": "antiferromagnetic"}, "notes_on_the_results": {"notes": ["In the calculated order, spins are opposed in all of the Ir–Ir pairs at 5.67 Å and in half at 5.92 Å. The real crystal's pattern can be another.", "It isn't an altermagnet, since a translation takes one spin's atoms to the other's, which makes the two spins' bands the same at every k-point. None of the orders that were searched is one.", "The remaining notes are on the crystal's structure and ground state.", "The crystal's relaxation began in space group R-3m with 8 atoms in the primitive cell, and didn't keep that symmetry.", "Without a U, the gap in r²SCAN of a compound with moments on an open d shell can be several times too narrow.", "By the formula's charges, its Ir has four 5d electrons, and in an octahedron spin–orbit coupling usually leaves such an ion with no moment (J = 0). So the real crystal may well have no moments on Ir, and no order of them. In our tests K₂OsBr₆ and Ba₂YIrO₆ kept their moments even with the coupling, though both are really non-magnetic (Warzanowski et al., doi:10.1103/PhysRevB.108.125120, 2023; and Hammerath et al., arXiv:1707.06027, 2017)."]}}